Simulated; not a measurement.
{"formula": "HfZrSe6", "space_group": "Pm", "property": "effective masses", "method": {"name": "r²SCAN+rVV10 without spin–orbit coupling or phonons, as the bare bands' conductivity masses, averaged over each edge's carriers at 300 K", "program": "The DFT code and BoltzTraP2 26.3.1", "known_error": "In our tests against HSE06 with spin–orbit coupling, r²SCAN's mean masses were 8% off for the electrons of 12 semiconductors and 13% off for the holes of nine, which were mostly too light."}, "notes": ["The layers lie in the ab plane.", "A carrier's mass is the harmonic mean over directions.", "The distance to the next band is the least at one k-point, among the states within 0.1 eV of the edge.", "Coordinates of k are in the reciprocal axes of the conventional cell."], "caution": "The crystal's structure or ground state is in some doubt; see the notes after the results.", "values": {"electron_mass_mₑ": 0.39, "electron_masses_by_direction_mₑ": {"at 3° from a": 0.14, "at 3° from the normal to the ab plane": 3.4, "along b": 7.7}, "electron_mass_within_layers_mₑ": 0.27, "electron_density_of_states_mass_mₑ": 1.7, "effective_density_of_conduction_states_at_300_K_per_cm3": 5.7e+19, "conduction_bottom_at": "zone-boundary point k = (0.5, 0, 0)", "distance_to_the_next_conduction_band_eV": 0.18, "hole_mass_mₑ": 0.66, "hole_masses_by_direction_mₑ": {"along b": 0.27, "along a": 2.1, "normal to the ab plane": 3.0}, "hole_mass_within_layers_mₑ": 0.48, "hole_density_of_states_mass_mₑ": 1.7, "effective_density_of_valence_states_at_300_K_per_cm3": 5.4e+19, "valence_top_at": "near k = (0.11, 0, 0.02)", "distance_to_the_next_valence_band_eV": 0.0}, "structure": {"cell": {"a": 5.421, "b": 3.744, "c": 9.48, "beta": 97.62}, "sites": [["Hf", "1a", 0, 0, 0], ["Zr", "1b", 0.4282, 0.5, 0.687], ["Se", "1a", 0.1682, 0, 0.5161], ["Se", "1a", 0.4775, 0, 0.8987], ["Se", "1a", 0.6003, 0, 0.5107], ["Se", "1b", 0.26, 0.5, 0.1687], ["Se", "1b", 0.8263, 0.5, 0.174], ["Se", "1b", 0.9518, 0.5, 0.7913]], "relaxed_in": "r²SCAN+rVV10", "starting_structure": "a calculated one from the Open Quantum Materials Database"}, "ground_state": {"method": "r²SCAN+rVV10", "program": "dft", "energy_above_hull_meV_per_atom": 0, "magnetic_order": "none"}, "notes_on_the_results": {"notes": ["The remaining notes are on the crystal's structure and ground state.", "At its size, the gap in r²SCAN+rVV10 is typically 20 to 40% too narrow, by our tests, and can be under half the real one."]}, "run_times": {"this_property": ["r²SCAN+rVV10 single point with band energies, 5 runs (8 atoms, 126 k-points): from 17 s (bands at 264 k-points) to 22 s (bands at 320 k-points) on 16 vCPUs (AMD EPYC), summing to 96 s.", "r²SCAN+rVV10 single point with band energies (8 atoms, 126 k-points, bands at 1 k-point): 17 s on 4 vCPUs (AMD EPYC).", "BoltzTraP2, band interpolation and Boltzmann transport (8 atoms, 5 bands, 594 irreducible k-points): 7 s on 4 vCPUs (AMD EPYC).", "Together these used 27 vCPU-minutes."]}}